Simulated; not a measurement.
{"formula": "AgVO2F2", "space_group": "P2_1/m", "property": "relaxed structure and formation energy", "method": {"name": "r²SCAN", "program": "dft", "known_error": "On oxides and halides in our tests, it missed measured formation enthalpies by 0.07 eV per atom and volumes by 1% on average. Its competing phases and elements may have used one too. Put on one zero, their energies agreed within 0.13 meV per atom in nine of ten, but about one magnetic run in fifty ended in another state."}, "notes": ["The hull is built from a list of measured and predicted phases of these elements, in the same method. Most of those were relaxed by a learned potential and then loosely by DFT, which in a few left the potential's cell as it was.", "In our tests the cohesive energies of 22 transition metals missed by 0.4 eV per atom on average, and a compound carries its elements' errors in proportion.", "A label such as O1 counts that element's sites, in the structure's order.", "The formation energy is relative to fcc Ag, bcc V, O₂ molecules and F₂ molecules.", "Our list of phases has no other structure of this formula, so none was compared.", "r²SCAN puts Cu's and Ag's filled d levels too high, so such a compound's gap is typically 0.8 to 1.5 eV too narrow, and can close."], "values": {"formation_energy_eV_per_atom": -2.202, "energy_above_hull_meV_per_atom": 9, "cohesive_energy_eV_per_atom": 4.7, "band_gap_eV": 1.31, "gap_is_direct": false, "least_direct_gap_eV": 1.4, "density_g_per_cm3": 4.84, "volume_Å3_per_atom": 13.09, "magnetic_order": "none", "dimensions_of_bonding": 3, "is_polar": false, "nearest_neighbours_Å": {"V–O": 1.6, "V–F": 1.84, "Ag–O": 2.21}, "neighbours": {"Ag": "1 O at 2.21 Å and 5 F (1 at 2.42, 2 at 2.46 and 2 at 2.50 Å) [AgOF₅ octahedron, uneven bonds, angles 76 to 117°]", "V": "4 O (1 at 1.60, 2 at 1.83 and 1 at 2.38 Å) and 2 F at 1.84 and 1.93 Å [VO₄F₂ octahedron, uneven bonds, angles 74 to 106°]", "O1": "1 V at 1.60 Å and 1 Ag at 2.21 Å (V–O–Ag 156°)", "O2": "3 V (2 at 1.83 and 1 at 2.38 Å, the nearest two 148° apart)", "F1": "1 V at 1.93 Å and 3 Ag (1 at 2.42 and 2 at 2.50 Å)", "F2": "1 V at 1.84 Å and 2 Ag at 2.46 Å"}, "shortest_distances_of_other_pairs_Å": {"V–V": 3.38, "Ag–Ag": 3.51, "Ag–V": 3.56}, "lowest_mixture_of_other_formulas": [{"formula": "AgVOF4", "space_group": "P2_1/c", "share_of_atoms": 0.583, "formation_energy_eV_per_atom": -2.466, "structure_is_from": "the Materials Project"}, {"formula": "AgVO3", "space_group": "Cm", "share_of_atoms": 0.417, "formation_energy_eV_per_atom": -1.854, "structure_is_from": "the Materials Project"}], "energy_above_that_mixture_meV_per_atom": 9}, "structure": {"cell": {"a": 6.589, "b": 3.515, "c": 7.101, "beta": 107.29}, "sites": [["Ag", "2e", 0.1159, 0.25, 0.2529], ["V", "2e", 0.3678, 0.25, 0.7978], ["O", "2e", 0.2068, 0.25, 0.5789], ["O", "2e", 0.5908, 0.25, 0.1302], ["F", "2e", 0.1432, 0.25, 0.9201], ["F", "2e", 0.6196, 0.25, 0.7355]], "relaxed_in": "r²SCAN", "before_relaxation": {"source": "a calculated one from the Open Quantum Materials Database", "space_group": "P2_1/m", "cell": {"a": 6.296, "b": 3.572, "c": 6.989, "beta": 110.3}, "sites": [["Ag", "2e", 0.1242, 0.25, 0.2627], ["V", "2e", 0.3646, 0.25, 0.8051], ["O", "2e", 0.1711, 0.25, 0.5785], ["O", "2e", 0.5909, 0.25, 0.1271], ["F", "2e", 0.1337, 0.25, 0.9305], ["F", "2e", 0.6131, 0.25, 0.7194]]}}, "notes_on_the_results": {"notes": ["DFT reaches this structure both by itself and after a learned potential has taken the relaxation's first steps. No distortion of lower symmetry was looked for, except any that an order of spins or orbitals brings, so the crystal may be unstable against one.", "Through its 1 O and 5 F, Ag shares edges with 4 Ag, and corners with 6 V. Through its 4 O and 2 F, V shares edges with 2 V, and corners with 6 Ag and 2 V (V–O–V 148°).", "No moments survive from a start with parallel spins.", "The band gap is indirect, from a point near k = (0, 0.27, 0.5) to the zone-boundary point k = (0.5, 0, 0). The least direct gap lies at a point near k = (0.25, 0, 0.37). Here k is in the reciprocal axes of the conventional cell."]}, "run_times": {"relaxation_and_ground_state": ["The learned potential PET-OMat, first guess at the structure, which DFT may not use (12 atoms): 12 s on 4 vCPUs (AMD EPYC).", "r²SCAN single point, 2 runs (12 atoms, 60 k-points, spin-polarised): 8 s each on 4 vCPUs (AMD EPYC).", "r²SCAN relaxation, 3 runs (12 atoms, 60 k-points): from 9 s (6 steps) to 30 s (12 steps) on 4 vCPUs (AMD EPYC), summing to 53 s.", "r²SCAN relaxation (12 atoms, 252 k-points, 2 steps): 9 s on 16 vCPUs (AMD EPYC).", "r²SCAN single point with band energies (12 atoms, 60 k-points, bands at 137 k-points): 8 s on 16 vCPUs (AMD EPYC).", "r²SCAN single point with band energies, 2 runs (12 atoms, 60 k-points): 8 s (bands at 10 k-points) and 13 s (bands at 46 k-points) on 4 vCPUs (AMD EPYC).", "Together these used 11 vCPU-minutes."]}}